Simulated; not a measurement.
{"formula": "Y4Bi2S9", "space_group": "P-3c1", "property": "effective masses", "method": {"name": "r²SCAN+rVV10 without spin–orbit coupling or phonons, as the bare bands' conductivity masses, averaged over each edge's carriers at 300 K", "program": "The DFT code and BoltzTraP2 26.3.1", "known_error": "Without spin–orbit coupling, masses in compounds of Tl, Pb, Bi, Po or At can be far off, and in our tests on two lead chalcogenides were about four times the measured ones or more."}, "notes": ["A carrier's mass is the harmonic mean over directions.", "The distance to the next band is the least at one k-point, among the states within 0.1 eV of the edge.", "Spin–orbit coupling on its heavy atoms can change the masses markedly.", "The remaining notes are on the crystal's structure and ground state.", "Without spin–orbit coupling, the gap in r²SCAN+rVV10 of a compound of Pb, Bi or Po can be far wider than the real one, as it is in PbTe and Bi₂Te₃.", "With spin–orbit coupling a gap in r²SCAN+rVV10 is usually too narrow, so it needn't be nearer the real one than the gap without."], "caution": "Some of these results are doubtful; see the notes after them.", "structure": {"cell": {"a": 6.946, "c": 18.484}, "sites": [["Y", "4d", "1/3", "2/3", 0.017], ["Y", "4d", "1/3", "2/3", 0.3157], ["Bi", "4c", 0, 0, 0.1479], ["S", "6f", 0.3064, 0, 0.25], ["S", "12g", 0.0303, 0.3755, 0.9162]], "relaxed_in": "r²SCAN+rVV10", "starting_structure": "a calculated one from the Alexandria database"}, "values": {"electron_mass_mₑ": 1.7, "electron_masses_by_direction_mₑ": {"in the ab plane": 1.7, "along c": 1.8}, "electron_density_of_states_mass_mₑ": 4.3, "effective_density_of_conduction_states_at_300_K_per_cm3": 2.2e+20, "conduction_bottom_at": "K", "distance_to_the_next_conduction_band_eV": 0.0, "hole_mass_mₑ": 0.75, "hole_masses_by_direction_mₑ": {"in the ab plane": 0.83, "along c": 0.64}, "hole_density_of_states_mass_mₑ": 0.68, "effective_density_of_valence_states_at_300_K_per_cm3": 1.4e+19, "valence_top_at": "Γ", "distance_to_the_next_valence_band_eV": 0.06}, "ground_state": {"method": "r²SCAN+rVV10", "program": "dft", "energy_above_hull_meV_per_atom": 40, "magnetic_order": "none"}, "notes_on_the_results": {"notes": ["Two bands meet at the conduction bottom, to within 5 meV.", "With spin–orbit coupling the conduction bottom is at Γ, so the electrons' masses may differ from these."]}, "run_times": {"this_property": ["r²SCAN+rVV10 single point with band energies, 6 runs (30 atoms, 36 k-points): from 14 s (bands at 14 k-points) to 3.2 min (bands at 252 k-points) on 16 vCPUs, summing to 8.7 min.", "BoltzTraP2, band interpolation and Boltzmann transport (30 atoms, 11 bands, 435 irreducible k-points): 8 s on 4 vCPUs (AMD EPYC).", "Together these used 2.3 vCPU-hours."]}}